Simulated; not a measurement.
{"formula": "TaC", "space_group": "Fm-3m", "property": "an error bar on a formation energy", "method": {"name": "BEEF-vdW's ensemble, starting from the crystal as relaxed in r²SCAN", "program": "VASP 6.6.1", "settings": {"compare": "elements"}, "run_in": "BEEF-vdW", "as_run": ["Energies in BEEF-vdW, by VASP. Each spread is one standard deviation over its ensemble of functionals, with the structures and densities held.", "The crystal was relaxed again in BEEF-vdW, without spin, as its ground state had no moments, and its volume grew by 0.9%."], "by_quantity": ["formation energy: BEEF-vdW, with its ensemble's spread"], "in_general": "The crystal, its elements and competing phases are relaxed in BEEF-vdW, a trained functional with an ensemble of variants (Wellendorff et al., 2012). Of our 124 nonmagnetic compounds, 65% had a measured enthalpy within one spread. BEEF-vdW's formation enthalpies were 0.18 eV per atom too shallow for insulators, 0.12 for carbides, nitrides and borides, and about right for intermetallics. The spread misses errors that all variants share, as in NiO. VASP gives the energies, their parts, forces and stresses, and ASE makes the ensemble's members from the parts. Our own scripts step the structures to their minima, take differences between phases, and work out the members' spread and shares."}, "notes": ["Energies in BEEF-vdW, by VASP. Each spread is one standard deviation over its ensemble of functionals, with the structures and densities held.", "It wasn't set against any competing phase."], "structure": {"cell": {"a": 4.462}, "sites": [["Ta", "4a", 0, 0, 0], ["C", "4b", 0.5, 0.5, 0.5]], "relaxed_in": "r²SCAN", "starting_structure": "a measured one from the Crystallography Open Database"}, "values": {"formation_energy_in_BEEF-vdW_in_eV_per_atom": -0.573, "spread_of_the_formation_energy_over_BEEF-vdW's_ensemble_in_eV_per_atom": 0.195}, "notes_on_the_results": {"notes": ["The crystal was relaxed again in BEEF-vdW, without spin, as its ground state had no moments, and its volume grew by 0.9%.", "Formation energy: −0.573 eV per atom, with a spread of 0.195, from bcc Ta (space group Im-3m) and graphite (space group P6_3/mmc)."], "on_the_method": {"uncertainty_of_the_calculation": {"formation energy": "0.2 eV per atom"}}}, "run_times": {"this_calculation": ["VASP, BEEF-vdW single point (2 atoms, 6×6×6 k-mesh, light settings): 12 s on 16 vCPUs (AMD EPYC).", "The learned potential PET-OMat, finite-difference Hessian to precondition DFT's relaxation, 2 runs (2 atoms): 9 to 11 s each on 4 vCPUs (AMD EPYC).", "VASP, BEEF-vdW relaxation, 2 runs (2 atoms, 3 steps): 25 s (13×13×13 k-mesh) and 38 s (17×17×17 k-mesh) on 16 vCPUs (AMD EPYC).", "VASP, BEEF-vdW single point with its error ensemble, 3 runs: from 20 s (2 atoms, 17×17×17 k-mesh) to 32 s (4 atoms, 3,872 k-points) on 16 vCPUs, summing to 77 s.", "Together these used 42 vCPU-minutes."]}}